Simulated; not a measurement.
{"formula": "BaAg2GeSeS3", "space_group": "P1", "property": "spin–orbit splittings at the band edges", "method": {"name": "r²SCAN with spin–orbit coupling", "program": "dft", "known_error": "In our tests on 11 semiconductors with no atom heavier than tellurium, r²SCAN's split-off energies were typically 5% under the measured ones (in Carrier and Wei, arXiv:cond-mat/0403409), while its gaps are usually too narrow, and its spin splittings have had only one test against measurement (Sakano et al., arXiv:1205.3005)."}, "notes": ["The bands, and so the gap, were made self-consistent with spin–orbit coupling, with no atom moved.", "Coordinates of k are in the reciprocal axes of the conventional cell.", "The remaining notes are on the crystal's structure and ground state.", "r²SCAN+rVV10 puts Cu's and Ag's filled d levels too high, so such a compound's gap is typically 0.6 to 1.1 eV too narrow, and can close."], "structure": {"cell": {"a": 6.277, "b": 6.322, "c": 6.339, "alpha": 112.53, "beta": 114.52, "gamma": 100.87}, "sites": [["Ag", "1a", 0, 0, 0], ["Ag", "1a", 0.4023, 0.3737, 0.0019], ["Ba", "1a", 0.2057, 0.6828, 0.5144], ["Ge", "1a", 0.6871, 0.1674, 0.4903], ["Se", "1a", 0.0421, 0.5291, 0.8887], ["S", "1a", 0.3405, 0.1977, 0.4896], ["S", "1a", 0.669, 0.1493, 0.1257], ["S", "1a", 0.7282, 0.8301, 0.5014]], "relaxed_in": "r²SCAN+rVV10", "starting_structure": "a calculated one from the Open Quantum Materials Database"}, "values": {"r²SCAN_gap_without_the_coupling_eV": 0.91, "r²SCAN_gap_with_the_coupling_eV": 0.9, "valence_top_at": "zone-boundary point k = (0.5, 0.5, −0.5)", "conduction_bottom_at": "Γ", "valence_spin_splitting_meV": 0, "valence_spin_splitting_coefficient_α_eV_Å": 0.05, "conduction_spin_splitting_meV": 0, "conduction_spin_splitting_coefficient_α_eV_Å": 0.07}, "ground_state": {"method": "r²SCAN+rVV10", "program": "dft", "energy_above_hull_meV_per_atom": 2, "magnetic_order": "none"}, "notes_on_the_results": {"notes": ["Without the coupling, neither edge is a threefold level that lies clear of the other bands, so no split-off energy is given.", "Spins at the valence edge: the band's two branches lie within 1 meV of each other. Near the zone-boundary point k = (0.5, 0.5, −0.5) they part by 2αk, with a linear coefficient α of 0.05 eV Å roughly along [1 3 1], under 0.05 roughly along [3 1 1], and next to nothing at right angles to both. The spins mix Rashba's pattern with Dresselhaus's. Their component along any one axis makes up at most 75% of their squared length, with each direction of k weighted by its splitting squared. Rashba's pattern makes up 31% of the spins' squared length, with the same weights.", "Spins at the conduction edge: the band's two branches lie within 1 meV of each other. Near Γ they part by 2αk, with a linear coefficient α of 0.07 eV Å roughly along [2 0 1], under 0.05 roughly along [1 1 −3], and next to nothing at right angles to both. The spins mix Rashba's pattern with a radial one. Their component along any one axis makes up at most 67% of their squared length, with each direction of k weighted by its splitting squared. Rashba's pattern makes up 81% of the spins' squared length, with the same weights."]}, "run_times": {"this_property": ["r²SCAN single point (8 atoms, 4×4×4 k-mesh): 12 s on 4 vCPUs (AMD EPYC).", "r²SCAN single point (8 atoms, 6×6×6 k-mesh): 13 s on 16 vCPUs (AMD EPYC).", "r²SCAN single point with band energies (8 atoms, 5×5×5 k-mesh, bands at 373 k-points): 24 s on 16 vCPUs (AMD EPYC).", "r²SCAN single point with band energies (8 atoms, 5×5×5 k-mesh, bands at 30 k-points): 25 s on 4 vCPUs (AMD EPYC).", "r²SCAN+SOC single point with band energies (8 atoms, 96 k-points, with a search for the band edges over many further k-points): 47 s on 16 vCPUs (AMD EPYC).", "Together these used 25 vCPU-minutes."]}}